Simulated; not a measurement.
{"formula": "CdSO4", "space_group": "Pmn2_1", "property": "relaxed structure and ground state", "method": {"name": "PBE", "program": "VASP 6.6.1", "in_general": "The crystal is relaxed with density functional theory in VASP, a plane-wave PAW code, using PBE, a GGA functional, with spin. DFT starts from a learned potential's guess (PET-MAD or PET-OMat) where that lies near the starting structure, and from the starting structure too where the guess goes far. A few collinear magnetic orders are tried wherever a moment survives, and the relaxation keeps the starting symmetry unless such an order lowers it. All this is at 0 K, for perfectly ordered crystals, without zero-point energy, spin–orbit coupling, a Hubbard U or long-range dispersion forces. VASP gives the energies, forces and stresses, and our own optimiser moves the atoms and the cell, with the stress corrected for the finite cutoff.", "caveats": ["This is the usual orthorhombic CdSO₄. We have no sound structure of the trigonal form that has also been reported."]}, "values": {"volume_Å3_per_atom": 13.05, "density_g_per_cm3": 4.42, "formation_energy_eV_per_atom": -1.338, "band_gap_eV": 3.07, "least_direct_gap_eV": 3.23, "magnetic_order": "none"}, "structure": {"cell": {"a": 6.567, "b": 4.869, "c": 4.897}, "sites": [["Cd", "2a", 0, 0.1255, 0], ["S", "2a", 0, 0.6731, 0.4589], ["O", "2a", 0, 0.3761, 0.3936], ["O", "2a", 0, 0.7059, 0.7605], ["O", "4b", 0.1814, 0.8145, 0.3312]], "relaxed_in": "PBE", "starting_structure": "a measured one from the Crystallography Open Database", "before_relaxation": {"space_group": "Pmn2_1", "cell": {"a": 6.558, "b": 4.698, "c": 4.719}, "sites": [["Cd", "2a", 0, 0.1416, 0], ["S", "2a", 0, 0.6657, 0.4806], ["O", "2a", 0, 0.36, 0.4203], ["O", "2a", 0, 0.7009, 0.7921], ["O", "4b", 0.1798, 0.8052, 0.3513]]}}, "measured": ["Measured at an unlisted temperature: a = 6.558 Å, b = 4.698 Å and c = 4.719 Å (Zeitschrift für Kristallographie 153, 121, 1980; COD 8103529). The relaxed volume is 7.7% larger. In the measured cell, the relaxed fractional coordinates put every atom within 0.13 Å of its measured place."], "notes_on_the_results": {"notes": ["Relaxed CdSO₄: space group Pmn2_1, 12 atoms in the primitive cell, 13.05 Å³ per atom, 4.42 g/cm³", "Neighbours: Cd has 6 O at 2.27 to 2.52 Å. S has 4 O (1 at 1.48, 1 at 1.49 and 2 at 1.51 Å). O1 has 1 S at 1.48 Å and 1 Cd at 2.28 Å (S–O–Cd 135°). O2 has 1 S at 1.49 Å and 1 Cd at 2.36 Å (S–O–Cd 126°). O3 has 1 S at 1.51 Å and 2 Cd at 2.27 and 2.52 Å.", "Formation energy: −1.338 eV per atom, from hcp Cd (space group P6_3/mmc), orthorhombic S₈ (space group Fddd) and O₂ molecules.", "Magnetism: no moments survive from a start with parallel spins.", "Band gap (PBE): 3.07 eV, indirect, from the zone-boundary point k = (0, 0.5, 0) to Γ. The least direct gap is 3.23 eV, at Γ. Here k is in the reciprocal axes of the conventional cell."]}, "run_times": {"this_calculation": ["VASP, PBE single point, 2 runs (12 atoms): 31 s (144 k-points) and 32 s (36 k-points, spin-polarised, light settings) on 16 vCPUs (AMD EPYC).", "The learned potential PET-OMat, finite-difference Hessian to precondition DFT's relaxation (12 atoms): 10 s on 4 vCPUs (Intel Xeon).", "VASP, PBE relaxation (12 atoms, 36 k-points, 5 steps): 88 s on 16 vCPUs (Intel Xeon).", "VASP, PBE single point with band energies (12 atoms, 72 k-points, bands at 121 k-points): 83 s on 16 vCPUs (Intel Xeon).", "Together these used 63 vCPU-minutes."]}}